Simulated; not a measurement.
{"formula": "NiV2O4(SeO3)2", "space_group": "P-1", "property": "Bader charges", "method": {"name": "r²SCAN+U (U = 2.4 eV on Ni and 1 eV on V), with Bader's analysis of the density", "program": "our DFT code", "known_error": "In our tests on over 100 crystals, our DFT code's and VASP's mean charges of an element differed by 0.01 e in the median, and by about 0.3 e at most, in perchlorates, where our DFT code's match a calculation with all the electrons."}, "notes": ["Sites are numbered by element in the order of the structure's list, and are given only where an element's atoms differ by 0.05 e or more.", "A Bader charge is not an oxidation state: in a salt it's usually smaller, and in an alloy it also counts how the atoms share the space.", "Our own script averages the atoms' charges, and gives any maximum of the density on a bond between two like atoms of a non-metal or metalloid to those atoms.", "The remaining notes are on the crystal's structure and ground state.", "In our tests on oxides of divalent Mn or Ni, the gap in r²SCAN with a U was mostly too narrow, by up to 1.8 eV.", "r²SCAN+U can choose the wrong magnetic order, or give one to a crystal that really has none."], "values": {"mean_charges_e": {"Ni": 1.45, "V": 2.33, "Se": 2.15, "O": -1.04}, "charges_of_unlike_sites_e": {"O1": -1.13, "O2": -0.87, "O3": -1.1, "O4": -1.08, "O5": -1.01}, "mean_basin_volumes_Å3": {"Ni": 8.7, "V": 6.5, "Se": 14.0, "O": 13.0}}, "structure": {"cell": {"a": 4.874, "b": 6.298, "c": 6.561, "alpha": 80.39, "beta": 68.73, "gamma": 73.39}, "sites": [["Ni", "1a", 0, 0, 0], ["V", "2i", 0.2878, 0.1129, 0.3653], ["Se", "2i", 0.4057, 0.6208, 0.2468], ["O", "2i", 0.169, 0.8191, 0.4408], ["O", "2i", 0.2208, 0.1429, 0.135], ["O", "2i", 0.2177, 0.6774, 0.0697], ["O", "2i", 0.2942, 0.3933, 0.4084], ["O", "2i", 0.3357, 0.0163, 0.702]], "relaxed_in": "r²SCAN+U (U = 2.4 eV on Ni and 1 eV on V)", "starting_structure": "a calculated one from the Open Quantum Materials Database"}, "ground_state": {"method": "r²SCAN+U", "program": "our DFT code", "energy_above_hull_meV_per_atom": 0, "magnetic_order": "antiferromagnetic"}, "run_times": {"this_property": ["Our DFT code, r²SCAN+U single point with Bader charges (30 atoms, 120 k-points, spin-polarised): 80 s on 16 vCPUs (AMD EPYC)."]}}